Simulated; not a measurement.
{"title": "Bi in place of Ge, by its depth in Ge(001)-2×1, strained by −3.0% in its plane", "sort": "surface segregation", "process": "epitaxy on Ge from the vapour, or its doping, pretreatment or contamination", "equation": "Bi (deep) + Ge (shallow) → Bi (shallow) + Ge (deep)", "surface": "Ge(001)-2×1, strained by −3.0% in its plane: rows of dimers, four to a cell. It is clean.", "series": [{"series": "surface segregation, as the dopant changes (crystal: Ge; face: (001)-2×1; cover: none; strain: strained by −3.0% in its plane; in a cell of four dimers)", "what_changes": "the dopant", "here": "Bi"}, {"series": "surface segregation, as the strain changes (dopant: Bi; crystal: Ge; face: (001)-2×1; cover: none; in a cell of four dimers)", "what_changes": "the strain", "here": "strained by −3.0% in its plane"}, {"series": "surface segregation, as the crystal changes (dopant: Bi; face: (001)-2×1; cover: none; strain: strained by −3.0% in its plane)", "what_changes": "the crystal", "here": "Ge, in a cell of four dimers"}], "method": {"slab": "The slab has 14 atomic layers, and was built, before its strain, at the bulk's r²SCAN+rVV10 lattice constants. Its lowest two layers are held, as is the underside's ending of H. The top's reconstruction and cover were chosen, and weren't tested against others. The dopant was relaxed from the lattice's sites. No other form, such as an interstitial, was searched for. For this record DFT relaxed all but the 32 held atoms of the slab's 128 (BiGe₁₁₁H₁₆), in a periodic cell of 10.97 by 10.97 Å at 90° (1.20 nm²) that is 32.5 Å high.", "dft": "Plane-wave PAW DFT in our DFT code, with a cutoff of 510 eV (around which the plane waves fade out), a 2×2 mesh of k-points shifted from Γ by 0.5 and 0.5 of a step, Gaussian smearing of 0.02 eV and a dipole correction. Structures were converged on r²SCAN+rVV10's own forces, to 0.03 eV/Å unless a doubt says otherwise, by our optimiser, in which a learned potential only chooses the next point. Each energy is then a single point with a search for lower electronic states, magnetic ones included. The values in HSE06-D3(BJ), rev-vdW-DF2 and RPBE are such single points on r²SCAN+rVV10's structures, and not those methods' own minima or saddles. RPBE has no dispersion term, so can put a state that dispersion binds, as it does a large adsorbed molecule, far too high.", "search": "Each slab was relaxed by DFT from the built lattice, with no search for rebuilt forms, so a lower form may exist.", "warnings": "The optimiser's points go through the program's interface for dynamics, which can warn of a trajectory's energy whenever the search jumps to an unrelated structure. A real change of electronic state at a given structure shows against its single point, and is then listed as a doubt."}, "known_errors": ["This sort of step missed our check against measurements. Against 6 measured segregation enthalpies on Si(001) and Ge(001), r²SCAN+rVV10 was off by 0.29 eV on average (53% of their mean size), and too low in 4. On the same structures the error was 0.30 eV (53%) in HSE06-D3(BJ), 0.26 eV (47%) in rev-vdW-DF2, 0.28 eV (51%) in RPBE. Of 9 differences over 0.3 eV between those cases, r²SCAN+rVV10 had the right sign in 8, and was off by 0.39 eV (72%) on average. The references are all one laboratory's, from growth that may not have reached equilibrium, and no compound was checked.", "On our structures, mostly of non-metals, VASP's single points repeated 133 of r²SCAN+rVV10's barriers to 0.008 eV on average (1% of their mean size), and 159 reaction energies to 0.012 eV (1%). A finer k-mesh moved such values by under 0.01 eV on average (under 1%), and by 0.17 eV at most.", "Segregation energies can depend more on the k-mesh than that average, where the dopant gives a carrier. A dopant can also give its carrier to the surface's own states, and its energy then needn't have levelled off by the deep reference's layer.", "Energies are electronic ones, extrapolated to no smearing, with no zero-point, thermal or entropy terms and no spin–orbit coupling. They hold for this slab and coverage, and the slab's size wasn't varied for this case."], "doubts": ["Some of these results are doubtful; see the notes after them."], "values": [{"quantity": "segregation energy to the top atomic layer", "definition": "The neutral slab's energy with the Bi atom there, less that with it in the ninth atomic layer, so it's negative where the shallower site is favoured. There is one Bi atom to 120 Å² of the face, so neither state is the dilute bulk's.", "eV": {"r²SCAN+rVV10": -2.31, "HSE06-D3(BJ)": -2.09, "rev-vdW-DF2": -2.22, "RPBE": -2.36}, "agreement": "The slab's 3 methods with dispersion agree on the sign, and span 0.22 eV, or 10% of r²SCAN+rVV10's value. RPBE, without dispersion, has the same sign as r²SCAN+rVV10."}, {"quantity": "segregation energy to the second atomic layer", "definition": "As for the value before, at this site.", "eV": {"r²SCAN+rVV10": -1.03, "HSE06-D3(BJ)": -0.88, "rev-vdW-DF2": -1.15, "RPBE": -1.26}, "agreement": "The slab's 3 methods with dispersion agree on the sign, and span 0.27 eV, or 26% of r²SCAN+rVV10's value. RPBE, without dispersion, has the same sign as r²SCAN+rVV10."}, {"quantity": "segregation energy to the third atomic layer (between the dimer rows)", "definition": "As for the value before, at this site.", "eV": {"r²SCAN+rVV10": -0.5, "HSE06-D3(BJ)": -0.47, "rev-vdW-DF2": -0.39, "RPBE": -0.39}, "agreement": "The slab's 3 methods with dispersion agree on the sign, and span 0.11 eV, or 22% of r²SCAN+rVV10's value. RPBE, without dispersion, has the same sign as r²SCAN+rVV10."}, {"quantity": "segregation energy to the third atomic layer (under a dimer row)", "definition": "As for the value before, at this site.", "eV": {"r²SCAN+rVV10": -0.52, "HSE06-D3(BJ)": -0.44, "rev-vdW-DF2": -0.5, "RPBE": -0.5}, "agreement": "The slab's 3 methods with dispersion agree on the sign, and span 0.08 eV, or 15% of r²SCAN+rVV10's value. RPBE, without dispersion, has the same sign as r²SCAN+rVV10."}, {"quantity": "segregation energy to the fourth atomic layer (between the dimer rows)", "definition": "As for the value before, at this site.", "eV": {"r²SCAN+rVV10": -0.44, "HSE06-D3(BJ)": -0.44, "rev-vdW-DF2": -0.34, "RPBE": -0.34}, "agreement": "The slab's 3 methods with dispersion agree on the sign, and span 0.10 eV, or 23% of r²SCAN+rVV10's value. RPBE, without dispersion, has the same sign as r²SCAN+rVV10."}, {"quantity": "segregation energy to the fourth atomic layer (under a dimer row)", "definition": "As for the value before, at this site.", "eV": {"r²SCAN+rVV10": -0.36, "HSE06-D3(BJ)": -0.35, "rev-vdW-DF2": -0.29, "RPBE": -0.29}, "agreement": "The slab's 3 methods with dispersion agree on the sign, and span 0.07 eV, or 19% of r²SCAN+rVV10's value. RPBE, without dispersion, has the same sign as r²SCAN+rVV10."}, {"quantity": "segregation energy to the sixth atomic layer", "definition": "As for the value before, at this site.", "eV": {"r²SCAN+rVV10": -0.19, "HSE06-D3(BJ)": -0.21, "rev-vdW-DF2": -0.15, "RPBE": -0.14}, "agreement": "The slab's 3 methods with dispersion agree on the sign, and span 0.06 eV, or 32% of r²SCAN+rVV10's value. RPBE, without dispersion, has the same sign as r²SCAN+rVV10."}], "notes": ["In HSE06-D3(BJ) the total moment of 8 of the states doesn't fit the number of electrons, since levels are partly filled over the k-points. A state with a gap may lie lower in that method."], "states": {"about": "All of these are r²SCAN+rVV10's, unless a key names another method. An atom's number is its place in the cell, and a bonded neighbour is any atom within about 1.3 times the sum of the covalent radii, which at a saddle can be a mere contact. Bader's charges are left out where their basins were doubtful, and on a slab with covalent bonds between like atoms, where their signs can mislead. Löwdin's are on another scale, and are too positive by the electrons that their orbitals miss, as their mean shows. Atoms' moments are Hirshfeld's. A slab's gap and edges are those of the whole thin slab at its k-points, surface states and underside included, so they aren't the material's own. Those points omit Γ, so they can overstate even the slab's gap, and serve only to compare states. The dipole is the whole cell's, and is positive where its positive end is on top.", "each": [{"state": "Bi in the top atomic layer", "formula": "BiGe₁₁₁H₁₆", "forms_relaxed_by_dft": 2, "bonded_neighbours_Å": {"Bi6": "Ge12 2.72, Ge13 2.72, Ge8 2.90"}, "loewdin_charges_e": {"Bi6": 0.19, "mean of all atoms": 0.03}, "gap_eV": {"r²SCAN+rVV10": 0.0, "HSE06-D3(BJ)": 0.0}, "dipole_e_Å": -0.27, "positions_Å": "Bi6 5.86 5.86 26.19; Ge8 7.92 7.91 26.18; Ge12 6.98 4.14 24.40; Ge13 4.14 6.98 24.40"}, {"state": "Bi in the second atomic layer", "formula": "BiGe₁₁₁H₁₆", "forms_relaxed_by_dft": 4, "bonded_neighbours_Å": {"Bi12": "Ge22 2.69, Ge20 2.70, Ge6 2.77, Ge4 2.81"}, "loewdin_charges_e": {"Bi12": 0.37, "mean of all atoms": 0.03}, "gap_eV": {"r²SCAN+rVV10": 0.0, "HSE06-D3(BJ)": 0.0}, "dipole_e_Å": -0.32, "positions_Å": "Ge4 8.80 3.05 26.21; Ge6 5.78 6.19 26.34; Bi12 6.77 4.22 24.67; Ge20 5.38 2.63 22.98; Ge22 8.23 5.52 22.82"}, {"state": "Bi in the third atomic layer (between the dimer rows)", "formula": "BiGe₁₁₁H₁₆", "forms_relaxed_by_dft": 2, "bonded_neighbours_Å": {"Bi20": "Ge12 2.69, Ge9 2.69, Ge26 2.69, Ge27 2.69"}, "loewdin_charges_e": {"Bi20": 0.37, "mean of all atoms": 0.03}, "moments_muB": {"cell": 0.0}, "gap_eV": {"r²SCAN+rVV10": 0.0, "HSE06-D3(BJ)": 0.0}, "dipole_e_Å": -0.15, "positions_Å": "Ge9 3.81 1.26 24.63; Ge12 7.17 4.22 24.63; Bi20 5.49 2.74 23.15; Ge26 6.95 1.26 21.45; Ge27 4.03 4.23 21.45"}, {"state": "Bi in the third atomic layer (under a dimer row)", "formula": "BiGe₁₁₁H₁₆", "forms_relaxed_by_dft": 2, "bonded_neighbours_Å": {"Bi22": "Ge30 2.68, Ge28 2.68, Ge14 2.76, Ge12 2.76, Ge6 3.23, Ge5 3.24"}, "loewdin_charges_e": {"Bi22": 0.37, "mean of all atoms": 0.03}, "gap_eV": {"r²SCAN+rVV10": 0.0, "HSE06-D3(BJ)": 0.0}, "dipole_e_Å": -0.16, "positions_Å": "Ge5 10.32 4.83 25.32; Ge6 6.15 6.14 25.32; Ge12 6.87 3.92 24.75; Ge14 9.60 7.05 24.75; Bi22 8.23 5.49 22.93; Ge28 9.71 3.99 21.28; Ge30 6.75 6.99 21.28"}, {"state": "Bi in the fourth atomic layer (between the dimer rows)", "formula": "BiGe₁₁₁H₁₆", "forms_relaxed_by_dft": 2, "bonded_neighbours_Å": {"Bi27": "Ge38 2.68, Ge35 2.69, Ge20 2.69, Ge21 2.69"}, "loewdin_charges_e": {"Bi27": 0.35, "mean of all atoms": 0.03}, "gap_eV": {"r²SCAN+rVV10": 0.0, "HSE06-D3(BJ)": 0.0}, "dipole_e_Å": -0.22, "positions_Å": "Ge20 5.62 2.60 23.24; Ge21 2.60 5.62 23.24; Bi27 4.15 4.15 21.62; Ge35 2.67 2.67 19.92; Ge38 5.59 5.59 19.88"}, {"state": "Bi in the fourth atomic layer (under a dimer row)", "formula": "BiGe₁₁₁H₁₆", "forms_relaxed_by_dft": 2, "bonded_neighbours_Å": {"Bi30": "Ge40 2.65, Ge38 2.67, Ge22 2.69, Ge24 2.69"}, "loewdin_charges_e": {"Bi30": 0.34, "mean of all atoms": 0.03}, "gap_eV": {"r²SCAN+rVV10": 0.0, "HSE06-D3(BJ)": 0.0}, "dipole_e_Å": -0.21, "positions_Å": "Ge22 8.45 5.30 23.06; Ge24 5.30 8.45 23.06; Bi30 6.88 6.88 21.54; Ge38 5.37 5.38 19.93; Ge40 8.38 8.38 19.96"}, {"state": "Bi in the sixth atomic layer", "formula": "BiGe₁₁₁H₁₆", "forms_relaxed_by_dft": 2, "bonded_neighbours_Å": {"Bi44": "Ge52 2.66, Ge38 2.66, Ge36 2.67, Ge54 2.67"}, "loewdin_charges_e": {"Bi44": 0.36, "mean of all atoms": 0.03}, "gap_eV": {"r²SCAN+rVV10": 0.0, "HSE06-D3(BJ)": 0.0}, "dipole_e_Å": -0.37, "positions_Å": "Ge36 8.33 2.56 20.23; Ge38 5.33 5.61 20.21; Bi44 6.84 4.09 18.63; Ge52 5.36 2.62 16.99; Ge54 8.36 5.61 17.05"}, {"state": "Bi in the ninth atomic layer", "formula": "BiGe₁₁₁H₁₆", "forms_relaxed_by_dft": 2, "bonded_neighbours_Å": {"Bi70": "Ge76 2.66, Ge77 2.66, Ge59 2.66, Ge62 2.67"}, "loewdin_charges_e": {"Bi70": 0.35, "mean of all atoms": 0.03}, "gap_eV": {"r²SCAN+rVV10": 0.0, "HSE06-D3(BJ)": 0.0}, "dipole_e_Å": -0.56, "positions_Å": "Ge59 3.98 3.98 15.86; Ge62 7.01 7.01 15.92; Bi70 5.51 5.51 14.30; Ge76 6.99 4.00 12.69; Ge77 4.00 6.99 12.69"}]}, "notes_on_the_results": {"doubts": ["As DFT relaxed the state “Bi in the top atomic layer”, Bi6–Ge22 and Bi6–Ge24 parted.", "The slab is bonded otherwise in the state “Bi in the third atomic layer (under a dimer row)” than in “Bi in the ninth atomic layer” (Ge5–Bi22 and Ge6–Bi22 formed), so the energy between them includes that rebuilding."]}, "run_times": ["r²SCAN+rVV10 relaxation in our DFT code, with the learned potential PET-MAD choosing the steps, 18 runs (128 atoms): 284 to 1,712 s each on 32 vCPUs (AMD EPYC, Intel Xeon).", "r²SCAN+rVV10 single point in our DFT code, with a search for lower electronic states, 18 runs (128 atoms): 221 to 1,037 s each on 32 vCPUs (AMD EPYC, Intel Xeon).", "rev-vdW-DF2 single point in our DFT code, with a search for lower electronic states, 8 runs (128 atoms): 127 to 423 s each on 32 vCPUs (AMD EPYC, Intel Xeon).", "RPBE single point in our DFT code, with a search for lower electronic states, 8 runs (128 atoms): 123 to 303 s each on 32 vCPUs (AMD EPYC, Intel Xeon).", "HSE06-D3(BJ) single point in our DFT code, with a search for lower electronic states, 8 runs (128 atoms): 36 to 61 s each on one H100."]}